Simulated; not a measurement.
{"formula": "ErAgGe", "space_group": "P-62m", "property": "plasma frequency and Fermi velocity", "method": {"name": "r²SCAN", "program": "Our DFT code and BoltzTraP2 26.3.1", "known_error": "In our tests on 28 metals, its plasma frequencies missed the measured ones by 13% in the median and were mostly too high, most of all in the magnets Fe and FeSn, at 1.7 and 2.6 times the measured."}, "notes": ["BoltzTraP2 interpolated the bands from 640 irreducible k-points. The sums over the Fermi surface are at 300 K, without spin–orbit coupling. The plasma frequency is Drude's, unscreened. All electrons are taken to have one mean free path λ, which isn't calculated. Correlations that make electrons heavier are left out.", "The remaining notes are on the crystal's structure and ground state.", "Er is calculated as trivalent, with its 4f electrons held in the core, so their moment and levels are left out. Its PAW file is pslibrary's, regenerated with an added f projector that was set by agreement with VASP."], "caution": "Some of these results are doubtful; see the notes after them.", "structure": {"cell": {"a": 7.077, "c": 4.163}, "sites": [["Er", "3f", 0.4156, 0, 0], ["Ag", "3g", 0.7481, 0, 0.5], ["Ge", "1a", 0, 0, 0], ["Ge", "2d", "1/3", "2/3", 0.5]], "relaxed_in": "r²SCAN", "starting_structure": "a measured one from the Crystallography Open Database"}, "values": {"plasma_frequency_eV": 1.36, "rms_fermi_velocity_1e5_m_per_s": 3.91, "resistivity_times_mean_free_path_1e-16_ohm_m2": 113, "lowest_plasma_frequency_eV": 0.91, "highest_plasma_frequency_eV": 1.98, "resistivity_times_mean_free_path_along_best_axis_1e-16_ohm_m2": 57.6, "resistivity_times_mean_free_path_along_worst_axis_1e-16_ohm_m2": 217}, "ground_state": {"method": "r²SCAN", "program": "our DFT code", "energy_above_hull_meV_per_atom": 0, "magnetic_order_without_4f_moments": "none"}, "notes_on_the_results": {"notes": ["The plasma frequency is 0.91 eV in the ab plane and 1.98 along c, with a root mean square of 1.36. On their own k-mesh, these sums have 0.093 states per eV and atom at the Fermi level.", "The resistivity times λ is 217 × 10⁻¹⁶ Ω m² in the ab plane and 57.6 along c, with a harmonic mean of 113.", "In this method it has few carriers, whose number rests on a slight overlap of the bands, so these figures are only rough.", "The remaining notes are on the crystal's structure and ground state.", "Learned potentials relaxed some other structures of this formula and put them higher, and DFT didn't calculate them, so one may still be lower."]}, "run_times": {"this_property": ["Our DFT code, r²SCAN single point with band energies (9 atoms, 360 k-points, bands at 48 k-points): 38 s on 4 vCPUs (AMD EPYC).", "Our DFT code, r²SCAN single point with band energies, 6 runs (9 atoms, 360 k-points): from 16 s (bands at 126 k-points) to 32 s (bands at 640 k-points) on 16 vCPUs (AMD EPYC), summing to 2.1 min.", "BoltzTraP2, band interpolation and Boltzmann transport, 4 runs (9 atoms): from 3 s (5 bands, 48 irreducible k-points) to 6 s (6 bands, 640 irreducible k-points) on 4 vCPUs (AMD EPYC), summing to 15 s.", "Together these used 37 vCPU-minutes."]}}